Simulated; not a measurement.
{"material": "amorphous SiO₂/largely crystalline HfO₂ with an oxide layer of Rb, at 10.9×10¹⁴ cations/cm²", "family": "thinner and thicker dipole layers between amorphous silica and largely crystalline hafnia", "design": {"dopant": "Rb", "codopant": null, "share": 50, "cations": 12}, "added_cations_1e14_per_cm2": {"Rb": 10.88}, "method": "Learned potentials made this structure. NEP89 quenched the two films, and PET-MAD relaxed them, and then, with every mass set to 25 u, melted the middle of the stack at 5000 K, held it at 3200 K for 4.5 ps, cooled it to 1400 K in 9 ps and then to 100 K, and relaxed it. r²SCAN at 500 eV (PAW, Γ point, dipole correction) then relaxed it for up to 12 steps, towards 0.12 eV/Å. Atoms tagged 0 stayed where the potentials put them, and those tagged 2 moved as one body. The undoped stacks' and crystalline oxides' values were calculated beforehand in the DFT code, with the same PAW files. A threshold shift is the vacuum step of a blank, which is the same stack with a layer of HfO₂, less this stack's. The blank's layer has as many cations as this one. What HSE06 adds to the blank is taken from a blank with eight. No cell was tested for whether bonds still join the silica to the hafnia.", "check_against_measurements": "At this dose the method failed its check. With La, Al and Y, mean shifts from the blank were 0.37 V off, where predicting no shift gives 0.29, though the three came out in the measured order. From the stack with no layer, which wasn't the check's zero, they were 0.20 V off. The measured values were interpolated or scaled from other doses, and the other elements and quantities are unchecked at this one. No measured shift was compared for Rb.", "limits": "There is no silicon channel, gate metal or fixed charge, and the layer was put at the interface by hand. The potentials have no explicit long-range electrostatics. PET-MAD's energies favour large dipoles more than r²SCAN's do, so it probably exaggerates differences between layers. The slab's free faces can set its gap. The melt's height is fixed by an assumed volume for each oxide, which the added thickness mostly repeats.", "note": "This is one small glass. Its step scatters from glass to glass by 0.6 to 1.2 V, depending on the layer, so only the mean of many is a prediction. A state's shares are as the DFT code divides it among the atoms, and another division would give other shares.", "zero_of_the_shifts": "The blank only adds HfO₂ to HfO₂, which should shift nothing, yet its vacuum step lies 0.41 ± 0.05 V from that of the stack with no layer, for an unknown cause. So the zero of these shifts is unsure by about that much, and those from the blank were mostly more negative than the measured ones.", "threshold_shift_of_all_cells_V": {"mean": -2.973, "standard_error": 0.124, "cells": 98, "mean_from_the_stack_with_no_layer": -2.576}, "r2SCAN": {"vacuum_step_hafnia_less_silica_eV": 0.036, "slab_gap_eV": 3.519, "highest_filled_state_shares": {"Si": 0.0, "O": 0.94, "Hf": 0.06, "Rb": 0.0}, "lowest_empty_state_shares": {"Si": 0.17, "O": 0.54, "Hf": 0.01, "Rb": 0.28}, "threshold_shift_V": -1.7, "largest_force_left_eV_per_angstrom": 1.592, "dopants": {"Rb": {"effective_coordination_number": 5.33, "oxygen_bond_angstrom": 2.85, "share_of_its_oxygens_on_Si": 0.63, "share_of_its_oxygens_on_Hf": 0.48}}, "Si_O_Si_bridges": 42, "oxygens_on_one_Si": 12, "O_O_bonds": 0}, "structure_from_the_learned_potentials": {"cell_angstrom": [10.5, 10.5, 31.0], "elements": "Si O O Si O O O O O O O O O O Si O O O O Si O Si O Si O O O Si O O Si O Si Si O O O O O Si O O Si Si Si Si Si O O O O O O Si Si O O O Si Si Si Si O O O O O O Si Si O O O O O Hf O O Hf Hf O O O Hf Hf O Hf O Hf O O Hf O O O O O O O O O O Hf Hf O Hf O Hf Hf Hf O O Hf O O O O O O O O Hf O O O O O O Hf O O Hf O Hf Hf O Hf O Hf Hf Hf O O O Rb O Rb Rb Rb Rb O Rb Rb Rb Rb Rb O O Rb O Rb O", "tags": "011000001100101101111111010100100110011011101011111001101100001100000110122221121212221222111222221221211121111121112211121121211222111122212122111111111111111111", "positions_angstrom": [[5.218, 5.362, 8.077], [4.756, 6.04, 14.446], [8.307, 3.644, 9.507], [4.324, 3.213, 6.188], [1.137, 1.319, 6.004], [6.629, 0.207, 6.206], [0.399, 10.289, 8.158], [4.559, 6.758, 7.518], [1.081, 6.378, 12.191], [4.429, 2.186, 12.121], [2.836, 3.386, 5.546], [2.194, 7.564, 6.734], [0.708, 8.178, 10.164], [7.838, 1.337, 8.324], [1.822, 2.512, 9.397], [10.01, 5.728, 10.096], [4.456, 1.588, 6.317], [7.759, 9.596, 11.991], [6.247, 5.302, 12.205], [5.296, 3.429, 19.074], [5.402, 5.508, 9.663], [3.863, 10.369, 9.325], [2.571, 0.951, 9.397], [9.276, 1.143, 15.453], [0.028, 6.51, 5.586], [9.932, 10.479, 16.456], [10.154, 7.907, 7.739], [0.064, 6.893, 11.135], [5.563, 3.87, 5.312], [4.366, 4.037, 7.611], [3.102, 3.102, 11.97], [4.326, 9.26, 6.365], [7.028, 4.199, 6.014], [9.682, 4.444, 9.137], [9.21, 7.532, 11.79], [3.38, 8.829, 8.73], [7.637, 2.713, 6.222], [8.895, 9.11, 9.66], [6.005, 0.514, 13.001], [1.472, 2.885, 6.283], [6.919, 7.494, 10.529], [4.559, 10.404, 10.81], [8.167, 8.462, 10.958], [0.607, 7.782, 6.416], [4.724, 5.636, 12.941], [0.201, 0.11, 6.537], [7.244, 10.01, 13.501], [4.556, 6.885, 11.777], [1.845, 2.522, 12.693], [6.515, 3.294, 18.028], [8.394, 0.398, 14.227], [1.792, 2.91, 7.874], [9.182, 0.542, 6.225], [5.895, 6.343, 10.968], [8.02, 1.98, 9.816], [9.522, 5.233, 7.635], [6.531, 1.798, 10.573], [2.844, 3.326, 10.349], [10.381, 8.952, 8.971], [7.81, 1.194, 6.722], [5.103, 0.162, 6.758], [3.623, 8.076, 7.305], [0.359, 3.332, 9.651], [9.148, 1.422, 10.733], [5.194, 0.178, 8.366], [0.514, 9.245, 5.701], [6.644, 5.122, 7.309], [0.252, 3.848, 5.809], [9.777, 5.136, 6.048], [5.469, 1.094, 11.561], [3.596, 4.546, 12.559], [8.309, 4.967, 5.326], [8.953, 4.903, 16.667], [5.4, 8.54, 23.863], [5.401, 5.821, 23.679], [1.903, 7.076, 25.26], [1.902, 5.822, 23.679], [0.813, 9.109, 18.906], [8.941, 0.38, 21.478], [5.398, 1.82, 25.252], [9.057, 0.239, 19.501], [3.648, 0.527, 25.617], [3.737, 6.79, 21.266], [7.149, 9.658, 24.149], [0.15, 4.413, 24.166], [1.897, 3.296, 23.87], [3.734, 0.258, 18.574], [7.146, 2.968, 25.686], [8.897, 1.82, 25.255], [8.9, 3.299, 23.874], [10.37, 2.011, 14.722], [1.937, 3.053, 18.455], [2.054, 1.08, 17.654], [7.149, 8.222, 25.683], [1.893, 0.572, 23.666], [8.904, 5.827, 23.685], [8.896, 0.574, 23.666], [1.902, 8.542, 23.862], [3.435, 9.428, 22.026], [0.147, 2.967, 25.688], [5.398, 0.57, 23.665], [7.669, 1.968, 21.581], [3.65, 4.41, 24.159], [8.59, 3.45, 17.783], [0.141, 4.641, 22.092], [5.368, 5.349, 21.297], [3.651, 8.224, 25.682], [2.003, 5.512, 21.561], [8.911, 3.619, 21.457], [0.16, 0.373, 18.287], [7.095, 9.931, 21.987], [8.205, 1.91, 16.399], [5.4, 7.074, 25.262], [10.463, 2.503, 18.217], [1.901, 3.671, 20.398], [3.784, 1.731, 21.953], [7.146, 0.526, 25.622], [3.653, 5.779, 25.634], [3.673, 4.473, 22.133], [6.21, 7.118, 20.72], [4.048, 2.448, 18.57], [3.651, 9.659, 24.145], [7.222, 4.658, 22.06], [1.125, 7.092, 20.76], [7.151, 5.779, 25.639], [4.534, 10.33, 16.938], [8.901, 8.545, 23.871], [10.266, 1.985, 21.651], [1.903, 1.976, 21.708], [5.4, 3.295, 23.867], [0.158, 5.78, 25.642], [1.896, 1.82, 25.253], [5.64, 3.065, 20.609], [5.692, 1.262, 21.621], [4.814, 8.526, 20.897], [0.097, 9.632, 21.935], [0.152, 9.661, 24.147], [0.145, 0.526, 25.622], [8.903, 7.077, 25.267], [1.675, 9.016, 20.718], [7.149, 4.413, 24.164], [5.299, 0.077, 20.031], [3.648, 2.968, 25.683], [0.155, 8.223, 25.681], [2.596, 6.028, 9.852], [3.493, 8.833, 19.391], [5.631, 2.211, 15.627], [0.146, 6.47, 18.167], [0.173, 0.144, 12.333], [4.157, 8.762, 13.878], [1.85, 0.69, 20.199], [7.176, 9.818, 17.548], [7.674, 6.316, 14.694], [1.291, 4.667, 14.693], [9.603, 3.457, 12.454], [8.817, 7.187, 21.361], [2.11, 4.526, 17.318], [6.738, 8.835, 14.405], [4.06, 6.58, 17.35], [8.856, 4.259, 19.643], [2.304, 1.054, 15.021], [4.858, 4.976, 19.316]]}, "structure_after_r2SCAN": {"cell_angstrom": [10.5, 10.5, 31.0], "elements": "Si O O Si O O O O O O O O O O Si O O O O Si O Si O Si O O O Si O O Si O Si Si O O O O O Si O O Si Si Si Si Si O O O O O O Si Si O O O Si Si Si Si O O O O O O Si Si O O O O O Hf O O Hf Hf O O O Hf Hf O Hf O Hf O O Hf O O O O O O O O O O Hf Hf O Hf O Hf Hf Hf O O Hf O O O O O O O O Hf O O O O O O Hf O O Hf O Hf Hf O Hf O Hf Hf Hf O O O Rb O Rb Rb Rb Rb O Rb Rb Rb Rb Rb O O Rb O Rb O", "tags": "011000001100101101111111010100100110011011101011111001101100001100000110122221121212221222111222221221211121111121112211121121211222111122212122111111111111111111", "positions_angstrom": [[5.218, 5.362, 8.077], [4.331, 6.282, 14.3], [8.361, 3.653, 9.489], [4.324, 3.213, 6.188], [1.137, 1.319, 6.004], [6.629, 0.207, 6.206], [0.399, 10.289, 8.158], [4.559, 6.758, 7.518], [1.062, 6.42, 12.113], [4.49, 2.35, 12.0], [2.836, 3.386, 5.546], [2.194, 7.564, 6.734], [0.692, 8.219, 10.176], [7.838, 1.337, 8.324], [1.901, 2.63, 9.465], [9.84, 5.865, 10.087], [4.456, 1.588, 6.317], [7.647, 9.709, 11.85], [5.977, 5.407, 12.253], [5.46, 4.027, 18.496], [5.386, 5.516, 9.65], [3.867, 10.41, 9.319], [2.636, 1.01, 9.366], [9.486, 1.478, 15.037], [0.028, 6.51, 5.586], [10.112, 10.798, 16.005], [10.154, 7.907, 7.739], [-0.009, 6.958, 11.131], [5.563, 3.87, 5.312], [4.366, 4.037, 7.611], [3.209, 3.217, 11.515], [4.326, 9.26, 6.365], [7.028, 4.199, 6.014], [9.691, 4.536, 9.151], [9.195, 7.669, 11.828], [3.38, 8.829, 8.73], [7.637, 2.713, 6.222], [8.862, 9.071, 9.608], [6.032, 0.692, 12.968], [1.472, 2.885, 6.283], [6.861, 7.508, 10.589], [4.59, 10.476, 10.803], [8.116, 8.502, 10.935], [0.607, 7.782, 6.416], [4.39, 5.785, 12.83], [0.201, 0.11, 6.537], [7.36, 10.264, 13.374], [4.319, 6.956, 11.588], [1.8, 2.356, 11.488], [6.706, 3.833, 17.475], [8.562, 0.733, 13.836], [1.792, 2.91, 7.874], [9.182, 0.542, 6.225], [5.752, 6.406, 10.956], [8.086, 2.0, 9.78], [9.522, 5.233, 7.635], [6.61, 1.852, 10.536], [3.21, 3.569, 9.927], [10.381, 8.952, 8.971], [7.81, 1.194, 6.722], [5.103, 0.162, 6.758], [3.623, 8.076, 7.305], [0.487, 3.621, 9.644], [9.267, 1.424, 10.609], [5.194, 0.178, 8.366], [0.514, 9.245, 5.701], [6.644, 5.122, 7.309], [0.252, 3.848, 5.809], [9.777, 5.136, 6.048], [5.511, 1.19, 11.5], [3.362, 4.547, 12.492], [8.309, 4.967, 5.326], [9.166, 5.284, 16.127], [5.577, 9.147, 23.282], [5.579, 6.428, 23.097], [2.081, 7.682, 24.679], [2.08, 6.429, 23.097], [1.134, 9.598, 18.345], [9.112, 0.943, 20.916], [5.575, 2.427, 24.671], [9.242, 0.631, 18.969], [3.826, 1.134, 25.035], [3.972, 7.484, 20.736], [7.326, 10.265, 23.568], [0.328, 5.02, 23.585], [2.075, 3.902, 23.289], [3.896, 0.857, 18.054], [7.324, 3.574, 25.105], [9.074, 2.427, 24.673], [9.077, 3.905, 23.292], [10.638, 2.274, 14.293], [2.038, 3.586, 18.038], [2.216, 1.649, 17.087], [7.326, 8.829, 25.101], [2.071, 1.178, 23.084], [9.081, 6.433, 23.103], [9.074, 1.18, 23.084], [2.079, 9.149, 23.281], [3.638, 10.092, 21.469], [0.325, 3.574, 25.106], [5.576, 1.176, 23.083], [7.846, 2.543, 20.971], [3.827, 5.017, 23.578], [8.773, 3.889, 17.307], [0.293, 5.248, 21.508], [5.567, 5.999, 20.709], [3.829, 8.83, 25.1], [2.164, 6.042, 21.006], [9.08, 4.196, 20.894], [0.394, 0.827, 17.792], [7.225, 10.472, 21.389], [8.429, 2.305, 15.947], [5.578, 7.681, 24.68], [10.582, 2.932, 17.8], [2.062, 4.153, 19.956], [3.959, 2.403, 21.408], [7.324, 1.132, 25.04], [3.831, 6.385, 25.052], [3.886, 5.13, 21.538], [6.442, 7.742, 20.07], [4.193, 3.078, 17.981], [3.828, 10.265, 23.564], [7.401, 5.256, 21.471], [1.33, 7.621, 20.174], [7.328, 6.386, 25.058], [4.663, 10.851, 16.401], [9.078, 9.152, 23.29], [10.418, 2.557, 21.047], [2.06, 2.403, 21.205], [5.578, 3.901, 23.286], [0.335, 6.386, 25.061], [2.074, 2.427, 24.672], [5.805, 3.694, 20.034], [5.845, 1.906, 21.048], [5.126, 9.189, 20.427], [0.337, 10.24, 21.353], [0.329, 10.267, 23.566], [0.323, 1.132, 25.041], [9.08, 7.684, 24.686], [1.969, 9.505, 20.19], [7.327, 5.019, 23.583], [5.494, 0.74, 19.465], [3.825, 3.575, 25.101], [0.332, 8.83, 25.099], [2.437, 6.113, 9.615], [3.749, 9.465, 18.903], [5.852, 2.685, 15.159], [0.022, 7.083, 17.767], [0.328, 0.076, 12.132], [4.312, 9.097, 14.05], [2.07, 1.226, 19.609], [7.325, 10.203, 17.189], [7.33, 6.512, 14.657], [1.052, 5.152, 14.606], [9.655, 3.585, 12.244], [9.027, 7.795, 20.818], [2.018, 5.189, 17.078], [6.987, 9.16, 14.415], [3.743, 7.227, 17.158], [9.037, 4.888, 19.088], [2.659, 1.687, 14.483], [5.08, 5.595, 18.696]]}, "run_times": ["melt and quench of 2 cells with the learned potential PET-MAD, 64 runs (162 atoms): 3,650 to 7,437 s each on 4 vCPUs (AMD EPYC).", "r²SCAN relaxation, 106 runs (162 atoms): 187 to 972 s each on 16 vCPUs (AMD EPYC, Intel Xeon).", "HSE06 single point, 4 runs (162 atoms): 448 to 1,031 s each on 16 vCPUs (AMD EPYC, Intel Xeon).", "r²SCAN relaxation (162 atoms): 435 s on 16 vCPUs (AMD EPYC)."]}